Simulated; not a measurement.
{"formula": "Sc5PtAl4", "space_group": "P4/mmm", "property": "plasma frequency and Fermi velocity", "method": {"name": "r²SCAN", "program": "The DFT code and BoltzTraP2 26.3.1", "known_error": "In our tests on 28 metals, its plasma frequencies missed the measured ones by 13% in the median and were mostly too high, most of all in the magnets Fe and FeSn, at 1.7 and 2.6 times the measured."}, "notes": ["BoltzTraP2 interpolated the bands from 1810 irreducible k-points. The sums over the Fermi surface are at 300 K, without spin–orbit coupling. The plasma frequency is Drude's, unscreened. All electrons are taken to have one mean free path λ, which isn't calculated. Correlations that make electrons heavier are left out."], "values": {"plasma_frequency_eV": 3.21, "rms_fermi_velocity_1e5_m_per_s": 4.38, "resistivity_times_mean_free_path_1e-16_ohm_m2": 22.2, "lowest_plasma_frequency_eV": 2.41, "highest_plasma_frequency_eV": 3.54, "resistivity_times_mean_free_path_along_best_axis_1e-16_ohm_m2": 18.4, "resistivity_times_mean_free_path_along_worst_axis_1e-16_ohm_m2": 37.8}, "structure": {"cell": {"a": 3.383, "c": 16.485}, "sites": [["Sc", "1a", 0, 0, 0], ["Sc", "2g", 0, 0, 0.2034], ["Sc", "2g", 0, 0, 0.407], ["Pt", "1d", 0.5, 0.5, 0.5], ["Al", "2h", 0.5, 0.5, 0.1017], ["Al", "2h", 0.5, 0.5, 0.3046]], "relaxed_in": "r²SCAN", "starting_structure": "a calculated one from the Alexandria database"}, "ground_state": {"method": "r²SCAN", "program": "dft", "energy_above_hull_meV_per_atom": 32, "magnetic_order": "none"}, "notes_on_the_results": {"notes": ["The plasma frequency is 3.54 eV in the ab plane and 2.41 along c, with a root mean square of 3.21. On their own k-mesh, these sums have 0.39 states per eV and atom at the Fermi level.", "The resistivity times λ is 18.4 × 10⁻¹⁶ Ω m² in the ab plane and 37.8 along c, with a harmonic mean of 22.2."]}, "run_times": {"this_property": ["r²SCAN single point with band energies (10 atoms, 256 k-points, bands at 56 k-points): 16 s on 4 vCPUs (AMD EPYC).", "r²SCAN single point with band energies, 9 runs (10 atoms, 256 k-points): from 9 s (bands at 128 k-points) to 18 s (bands at 905 k-points) on 16 vCPUs (AMD EPYC), summing to 1.9 min.", "BoltzTraP2, band interpolation and Boltzmann transport, 5 runs (10 atoms, 8 bands): from 4 s (56 irreducible k-points) to 18 s (1,810 irreducible k-points) on 4 vCPUs (AMD EPYC), summing to 39 s.", "Together these used 34 vCPU-minutes."]}}